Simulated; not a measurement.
{"material": "amorphous Fe₅₆B₃₁Sc₁₃", "nominal_atomic_percent": {"B": 31.0, "Fe": 56.0, "Sc": 13.0}, "how_its_cells_were_made": "The learned potential PET-OMat-S 1.0 cooled 4 melts of about 100 atoms (starting temperature 2500 to 3000 K) at 68 to 82 K/ps, with its pressure corrected to DFT's, to 45% of their starting temperature, and then to 300 K in a few ps. VASP, in r²SCAN at one k-point, with collinear spin from a ferromagnetic start, then relaxed each glass's atoms and volume at 0 K. So fast a quench leaves more disorder than a real glass has, and the composition may really crystallise or unmix.", "cell": "Number 4 of 4. One cell's values scatter about the glass's.", "atoms_in_the_cell": {"B": 31, "Fe": 56, "Sc": 13}, "structure": {"method": "A learned potential's quench, relaxed in r²SCAN by VASP.", "cubic_cell_side_angstrom": 10.36, "positions_angstrom": {"B": [[7.03, 8.61, 3.49], [3.4, 6.75, 5.99], [6.34, 5.7, 8.7], [0.87, 1.39, 10.14], [3.9, 3.44, 9.0], [5.26, 9.98, 8.37], [4.92, 4.75, 8.85], [4.86, 9.94, 2.05], [10.3, 9.03, 7.06], [7.33, 0.09, 0.06], [8.48, 7.65, 3.69], [4.71, 3.57, 1.58], [7.96, 2.94, 9.44], [0.37, 2.36, 7.21], [2.18, 2.3, 4.42], [0.98, 7.85, 0.92], [6.63, 6.61, 5.75], [8.65, 10.24, 1.1], [7.68, 0.57, 6.66], [1.88, 4.81, 2.09], [8.42, 3.19, 2.7], [7.13, 7.02, 9.37], [4.15, 6.84, 0.99], [3.68, 0.51, 1.31], [1.14, 2.15, 3.08], [9.54, 7.51, 6.84], [6.31, 9.96, 6.87], [9.75, 4.7, 4.6], [5.9, 2.07, 4.23], [3.04, 8.51, 5.63], [1.6, 8.78, 4.61]], "Fe": [[8.31, 5.07, 9.26], [8.88, 3.84, 0.83], [9.81, 1.48, 2.04], [0.72, 0.5, 4.25], [1.02, 9.12, 2.63], [6.91, 1.21, 8.69], [5.13, 5.91, 7.01], [9.05, 9.46, 2.92], [2.01, 2.64, 8.68], [2.9, 3.11, 2.58], [0.05, 3.86, 2.85], [5.35, 0.67, 0.04], [1.73, 0.81, 1.61], [5.94, 1.77, 6.26], [2.3, 1.85, 6.39], [0.14, 2.74, 5.13], [8.79, 6.39, 5.24], [7.42, 1.91, 1.21], [5.02, 7.91, 2.72], [4.24, 10.12, 6.57], [1.27, 7.29, 6.22], [9.94, 8.76, 5.02], [4.34, 3.62, 6.85], [4.66, 6.68, 9.34], [1.74, 9.82, 6.51], [3.43, 8.06, 7.66], [0.37, 0.49, 8.32], [3.08, 8.91, 1.48], [6.68, 6.55, 3.72], [5.12, 8.1, 5.29], [4.8, 5.54, 4.79], [6.82, 10.0, 2.07], [9.05, 1.21, 9.92], [5.91, 10.29, 4.35], [6.41, 3.65, 2.85], [8.59, 2.34, 7.36], [5.17, 1.68, 2.37], [4.13, 5.29, 2.63], [3.46, 2.27, 0.32], [5.91, 8.02, 7.69], [7.8, 6.47, 7.4], [10.13, 3.13, 9.17], [3.0, 7.33, 3.96], [1.21, 3.13, 0.87], [4.2, 3.01, 4.57], [9.69, 0.5, 6.29], [7.6, 8.61, 5.59], [4.41, 1.62, 8.19], [2.38, 6.7, 1.87], [3.43, 4.77, 0.31], [5.74, 3.03, 10.17], [6.6, 3.73, 8.0], [0.24, 9.71, 0.33], [2.62, 7.43, 9.95], [0.75, 8.06, 8.66], [8.46, 5.32, 2.94]], "Sc": [[2.78, 10.17, 9.3], [6.28, 5.51, 0.88], [2.15, 4.77, 4.8], [8.61, 7.66, 1.07], [5.63, 8.59, 0.07], [3.35, 0.08, 3.96], [0.5, 5.57, 0.13], [2.6, 5.44, 8.04], [10.02, 4.89, 7.04], [8.32, 9.14, 8.46], [8.21, 1.25, 4.25], [0.33, 6.69, 3.32], [7.23, 4.15, 5.4]]}}, "density": {"method": "The volume that VASP's r²SCAN gave after the learned potential's quench.", "known_error": "Against 31 measured amorphous metals it was 3% high on average, and its root-mean-square error in a change was 9%.", "g_per_cm3": 6.04}}